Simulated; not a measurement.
{"film": "amorphous In–Ga oxide (In:Ga = 1:5)", "defect": "one added H", "method": "Plane-wave PAW DFT in VASP 6.6.1, with the potentials In_d, Ga_d_GW, Zn, O and H, at 450 eV, in a periodic amorphous cell of about 72 metal atoms, made self-consistent at the one k-point (¼, ¼, ¼). Each run begins with a rough one in PBEsol, which in a charged cell gives a BRMIX warning, as it starts from neutral atoms. Every run is a single point at a structure that r²SCAN relaxed in our DFT code, in a cell that a learned potential had quenched. A defect's structure is a minimum from a search about one site. It needn't be the lowest there, nor its charge the stable one. The cell has one defect for about 100 O, and a uniform background cancels any charge. Its O are matched to the perfect film's by the least movement, which also names any vacant site, and a distance from the defect is from the nearest of that site and its H. r²SCAN and LAK are meta-GGAs, and HSE06 is a screened hybrid. A shift is a core electron's binding energy, as XPS sees it, less its element's mean in the perfect cell. An initial-state shift has no hole, and is that of the depth of r²SCAN's 1s level, for the metals too. A shift with the hole comes from the cost in total energy of taking an electron from one atom's O 1s, In 3d, Ga 2p or Zn 2p shell and out of the cell, while the valence electrons relax, without spin, and the atoms and the other core electrons are held. That cost less the 1s level's depth is set against its mean over eight O, or two atoms of that metal, drawn at random from the perfect cell, and the difference is added to the initial-state shift. A defect's cell is aligned with the perfect one on the levels of the half of the atoms that lie furthest from the defect. The atoms described are any hydroxyl's O, the nearest metal to any H on metal and, where electrons are trapped, the nearby metal or pair of metals whose spheres gain most s electrons in r²SCAN. Beside an H, those must also match the metals that hold the electrons in our DFT code. If that leaves no O or no metal, the most changed one is added, which is that within 4 Å whose 1s level the defect moves most, up or down. In, Ga and Zn count as bonded to O within 2.65, 2.35 and 2.5 Å, and to H within 2.45, 2.2 and 2.25, and H to O within 1.3.", "film's_making": "The film is modelled by 8 cubic, periodic and stoichiometric cells of 180 atoms, with no surface and no hydrogen of their own. A learned potential cooled each from a melt, at 10 K/ps from 1,900 to 700 K, at no pressure. r²SCAN relaxed the cells to zero pressure, though a cube keeps a shear stress of about 1 GPa, and aged them: it put a vacancy (neutral, and +2) or a proton at each O, or a hydride beside each metal atom, relaxed, undid that and relaxed again, and kept any form that was over 0.04 eV lower with no O–O or metal–metal bond. A wider search can still find lower ones. A sputtered or ALD film isn't made so, and its structure may differ.", "known_errors": "An initial-state shift can have the wrong sign beside a defect: in our first 450 or so defects, r²SCAN's hole added 0.4 to 1.0 eV at a hydroxyl, and took 0.3 to 1.0 eV from a metal with trapped electrons, 0.2 ± 0.1 from a hydride's metal and 0.1 ± 0.2 from an O beside a vacancy. Beside a charged defect that was alone, with no free carriers, the shifts would be roughly 0.2 eV higher for each positive charge and lower for each negative one, which can be 100% of them, and that isn't added. The few drawn atoms leave the zero of the shifts with a hole unsure by about 0.04 eV, or 8% of a shift of 0.5 eV. In five defects' cells, a cutoff of 600 eV or four k-points moved r²SCAN's shifts by at most 0.01 eV, or 2% of their mean size. Between gases, such shifts were within about 5% of those of PySCF with all electrons, though each metal had only two or three gases. No larger cell was tried, and no second code has repeated a film.", "lab_check": "Against hydroxyls' measured O 1s shifts in eight crystalline hydroxides and oxyhydroxides, r²SCAN's were 14% (0.16 eV) off on average, mostly too small, which passes our bar of 25%. LAK's and HSE06's were 12% off. In amorphous InGaZnO₄, ZnGa₂O₄ and ZnAl₂O₄, seven separations of O 1s from a metal's line, less the same in that metal's own oxide, were 92% (0.23 eV) off in r²SCAN, which misses that bar, though the sources themselves scatter by 0.1 to 0.3 eV. The shifts of metal–metal bonds in GaSe and InSe had the right sign and were 33% too small, but are too few for a test. No shift at a vacancy or a hydride was checked.", "series": "XPS shifts: added H atoms in amorphous In–Ga oxide (In:Ga = 1:5)", "cell": {"name": "cell 8, site 93", "atoms_with_no_defect": "In12 Ga60 O108", "side_Å": 12.98, "film's_density_g/cm³": 5.5}, "charge": "+1", "hydrogen_is": "a hydroxyl", "atoms_within_4_Å_of_the_defect_or_described_below,_by_their_numbers_in_this_cell,_xyz_in_Å": "H 180: 0.00 0.00 0.00; O 144: 0.53 0.16 0.83; O 82: -1.20 -0.17 -1.18; Ga 47: 1.80 -1.20 1.05; O 76: 0.75 1.92 -1.45; In 2: -0.96 1.16 2.07; Ga 32: -0.48 -1.53 -2.17; O 169: -2.23 -0.39 1.55; Ga 51: -2.86 -0.15 -0.21; Ga 21: 1.16 2.73 0.10; In 0: -1.28 2.00 -1.95; O 136: 1.27 -1.16 -2.58; O 107: 0.79 -2.78 1.24; O 128: -2.68 1.76 -0.34; O 93: -0.07 2.93 1.39; O 75: 3.20 -0.79 -0.07; O 125: -0.44 -3.22 -1.42; O 114: 2.89 2.20 0.49; In 1: 1.56 0.89 -3.20; Ga 24: 3.68 0.91 -0.62; O 85: 0.27 0.92 3.77; O 143: 2.53 -1.12 2.76; O 123: -3.39 -1.81 -0.88", "atoms": [{"line": "O 1s of atom 144", "is": "a hydroxyl's O", "neighbours_(and_how_many_O_each_metal_has)": "Ga at 1.87 Å (4 O), In at 2.19 Å (5 O); H at 0.999 Å", "from_the_defect_Å": 1.0, "in_the_perfect_film": "Ga at 1.82 Å (4 O), Ga at 1.90 Å (4 O), In at 2.14 Å (5 O)", "moved_from_there_Å": 0.27, "initial-state_shift_in_r²SCAN_eV": 0.72, "of_which_the_change_from_the_perfect_film_eV": 0.84, "shift_with_the_hole_eV": {"r²SCAN": 1.25, "LAK": 1.37, "HSE06": 1.26}}, {"line": "Ga 2p of atom 21", "is": "the most changed metal within 4 Å", "neighbours": "O at 1.79, 1.80, 1.85 and 1.95 Å; nearest metal Ga at 2.73 Å", "from_the_defect_Å": 2.97, "in_the_perfect_film": "O at 1.80, 1.82, 1.84 and 1.90 Å; nearest metal In at 2.93 Å", "moved_from_there_Å": 0.7, "initial-state_shift_in_r²SCAN_eV": 0.02, "of_which_the_change_from_the_perfect_film_eV": 0.24, "shift_with_the_hole_eV": {"r²SCAN": 0.03, "LAK": 0.0, "HSE06": 0.02}}], "other_atoms_within_4_Å": {"columns": "the atom (and its neighbours), its distance from the defect in Å, its initial-state shift in r²SCAN, and the change in that from the perfect film, in eV", "rows": ["O 82 (InGa2) 1.70 -0.16 0.26", "Ga 47 (4 O) 2.40 0.40 0.19", "O 76 (In2Ga) 2.52 -0.44 0.00", "In 2 (5 O) 2.56 0.37 0.14", "Ga 32 (4 O) 2.70 -0.10 0.05", "O 169 (InGa2) 2.74 0.63 -0.02", "Ga 51 (5 O) 2.87 -0.35 0.10", "In 0 (6 O) 3.07 -0.17 0.14", "O 136 (InGa2) 3.10 -0.33 -0.01", "O 107 (Ga3) 3.15 0.41 0.00", "O 128 (InGa2) 3.22 -0.18 0.17", "O 93 (InGa2) 3.25 0.33 0.34", "O 75 (InGa2) 3.30 -0.02 0.01", "O 125 (In2Ga) 3.55 0.13 0.07", "O 114 (Ga3) 3.67 0.27 -0.07", "In 1 (6 O) 3.67 -0.53 0.04", "Ga 24 (4 O) 3.84 -0.24 -0.01", "O 85 (InGa2) 3.89 0.52 0.07", "O 143 (Ga3) 3.91 0.42 0.12", "O 123 (In2Ga2) 3.95 0.28 0.09"]}, "initial-state_shifts_in_r²SCAN_of_the_cell's_107_O_other_than_a_hydroxyl's": {"mean_change_from_the_perfect_film_of_the_13_within_4_Å_eV": 0.08, "greatest_eV": {"here": 1.03, "at_the_same_sites_in_the_perfect_film": 0.89}, "number_over_+0.8_eV": {"here": 1, "at_the_same_sites_in_the_perfect_film": 1}}, "rough_addition_to_the_shifts_beside_the_defect_if_it_were_alone,_with_no_background_or_free_carriers,_as_a_point_charge_in_the_film's_calculated_static_permittivity_eV": 0.22, "mean_seconds_for_one_hole_on_16_vCPUs,_with_the_last_two_starting_from_r²SCAN's_orbitals": {"the start in PBEsol": 264, "r²SCAN": 390, "LAK": 438, "HSE06": 3347}, "run_times": ["r²SCAN ground state, with core levels and field gradients, in VASP, 2 runs (180 to 181 atoms): 735 to 784 s each on 16 vCPUs (AMD EPYC, Intel Xeon).", "single points with a core hole in r²SCAN, then LAK, then HSE06, in VASP, 2 runs (181 atoms): 3,874 to 5,007 s each on 16 vCPUs (Intel Xeon).", "LAK ground state, with core levels and field gradients, in VASP (181 atoms): 820 s on 16 vCPUs (Intel Xeon).", "HSE06 ground state, with core levels and field gradients, in VASP (181 atoms): 3,342 s on 16 vCPUs (AMD EPYC)."]}